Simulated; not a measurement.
{"formula": "Sc2O3", "space_group": "Ia-3", "property": "the elastic constants, and the bulk, shear and Young's moduli", "method": {"name": "small strains, starting from the crystal as relaxed in r²SCAN+rVV10", "program": "our DFT code", "run_in": "r²SCAN+rVV10", "as_run": ["Our DFT code strained the relaxed crystal, in r²SCAN+rVV10."], "in_general": "The cell is strained slightly along each independent direction, its atoms are relaxed, and the elastic constants are read from the stresses, in the ground state's own method and magnetic order. The moduli are Hill's means for a dense polycrystal at 0 K. They say how a perfect crystal gives at first, and nothing of when it yields or breaks. Our DFT code, VASP or ABINIT gives the forces and stresses, and our own scripts fit the constants to them. Outside our DFT code they also relax the atoms, and they correct VASP's stress for its cutoff."}, "notes": ["Our DFT code strained the relaxed crystal, in r²SCAN+rVV10."], "values": {"bulk_modulus_in_GPa": 186, "shear_modulus_in_GPa": 87, "Young's_modulus_in_GPa": 226}, "structure": {"cell": {"a": 9.814}, "sites": [["Sc", "8a", 0, 0, 0], ["Sc", "24d", 0.2859, 0, 0.25], ["O", "48e", 0.0954, 0.1416, 0.6311]], "relaxed_in": "r²SCAN+rVV10", "starting_structure": "a measured one from the Crystallography Open Database"}, "notes_on_the_results": {"notes": ["Elastic constants in GPa (atoms relaxed under strains of about 1%): C₁₁ = 290, C₁₂ = 133, C₄₄ = 93.4.", "A polycrystal, by Hill's mean: bulk modulus 186 GPa, shear modulus 87.1 GPa, Young's modulus 226 GPa, Poisson's ratio 0.30."]}, "run_times": {"this_calculation": ["Our DFT code, r²SCAN+rVV10 relaxation in a fixed cell for the elastic constants, 3 runs (40 atoms, 4×4×4 k-mesh): from 21 s (3 steps) to 2.2 min (4 steps) on 16 vCPUs, summing to 3.6 min."]}}